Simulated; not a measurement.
{"formula": "MgHf2Co2Ir2Al", "space_group": "P-4m2", "property": "plasma frequency and Fermi velocity", "method": {"name": "r²SCAN", "program": "The DFT code and BoltzTraP2 26.3.1", "known_error": "In our tests on 28 metals, its plasma frequencies missed the measured ones by 13% in the median and were mostly too high, most of all in the magnets Fe and FeSn, at 1.7 and 2.6 times the measured."}, "notes": ["BoltzTraP2 interpolated the bands from 405 irreducible k-points. The sums over the Fermi surface are at 300 K, without spin–orbit coupling, averaged over magnetic domains. The plasma frequency is Drude's, unscreened. All electrons are taken to have one mean free path λ, which isn't calculated. Correlations that make electrons heavier are left out.", "These are the figures of the magnetic order that is given, and can change much with that order.", "The remaining notes are on the crystal's structure and ground state.", "r²SCAN puts the magnetic metals Cr, Fe and Co too low in energy beside many of their compounds, so one that has been made can seem unstable, most of all where that element is among its competing phases.", "r²SCAN can give a metal moments that are too large, or that the real one lacks, and can choose the wrong order."], "values": {"plasma_frequency_eV": 3.89, "rms_fermi_velocity_1e5_m_per_s": 5.79, "resistivity_times_mean_free_path_1e-16_ohm_m2": 20.1, "lowest_plasma_frequency_eV": 3.88, "highest_plasma_frequency_eV": 3.9, "resistivity_times_mean_free_path_along_best_axis_1e-16_ohm_m2": 19.8, "resistivity_times_mean_free_path_along_worst_axis_1e-16_ohm_m2": 20.8}, "structure": {"cell": {"a": 4.402, "c": 6.227}, "sites": [["Mg", "1a", 0, 0, 0], ["Hf", "1b", 0.5, 0.5, 0], ["Hf", "1d", 0, 0, 0.5], ["Co", "2g", 0, 0.5, 0.2561], ["Ir", "2g", 0, 0.5, 0.7436], ["Al", "1c", 0.5, 0.5, 0.5]], "relaxed_in": "r²SCAN", "starting_structure": "a calculated one from the Open Quantum Materials Database"}, "ground_state": {"method": "r²SCAN", "program": "dft", "energy_above_hull_meV_per_atom": 15, "magnetic_order": "antiferromagnetic"}, "notes_on_the_results": {"notes": ["The plasma frequency is 3.90 eV in the ab plane and 3.88 along c, with a root mean square of 3.89. On their own k-mesh, these sums have 0.26 states per eV and atom at the Fermi level.", "The resistivity times λ is 19.8 × 10⁻¹⁶ Ω m² in the ab plane and 20.8 along c, with a harmonic mean of 20.1."]}, "run_times": {"this_property": ["r²SCAN single point with band energies, 5 runs (16 atoms, 400 k-points, spin-polarised): from 66 s (bands at 75 k-points) to 3.1 min (bands at 320 k-points) on 16 vCPUs (AMD EPYC), summing to 10 min.", "BoltzTraP2, band interpolation and Boltzmann transport, 3 runs (16 atoms, 16 bands): from 10 s (75 irreducible k-points) to 12 s (405 irreducible k-points) on 4 vCPUs (Intel Xeon), summing to 32 s.", "Together these used 2.8 vCPU-hours."]}}